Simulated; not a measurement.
{"formula": "Rb2AgPuCl6", "space_group": "I4/m", "property": "relaxed structure and formation energy", "method": {"name": "r²SCAN+U (U = 1 eV on Pu)", "program": "dft", "known_error": "On 18 oxides and halides of Np and Pu in our tests, each left out of the fit of its elements' energies, it missed measured formation enthalpies by 0.04 eV per atom on average, but, partly against estimated enthalpies, it put some halides 0.05 to 0.27 too low."}, "notes": ["A learned potential took the relaxation's first steps, and DFT finished it. No distortion of lower symmetry was looked for, except any that an order of spins or orbitals brings, so the crystal may be unstable against one.", "The values with spin–orbit coupling rest on a further run, with no atom moved and the spins started along c. All the others leave it out.", "The hull is built from a list of measured and predicted phases of these elements, in the same method. Most of those were relaxed by a learned potential and then loosely by DFT, which in a few left the potential's cell as it was.", "The energies of the metals with a U, and of O₂, F₂ and Cl₂, each have a shift that is fitted to measured formation enthalpies.", "The density takes Pu's mass number as 244.", "A label such as Cl1 counts that element's sites, in the structure's order.", "The formation energy is relative to bcc Rb, fcc Ag, Pu's fitted energy and Cl₂'s fitted energy.", "Our list of phases has no other structure of this formula, so none was compared.", "The moments on plutonium are the spins alone, without the orbital moment, which opposes the spin and is usually as large or larger. The real moments on plutonium, and their order, may be quite different, or they may vanish. With five 5f electrons plutonium's real moment is about 1 μB at most, and with six it is zero, so a larger spin here doesn't mean a larger real moment.", "Plutonium has no stable isotope, so this crystal is radioactive.", "The formation energy isn't corrected for spin–orbit coupling.", "In our tests on NpO₂ and PuO₂, the gap in r²SCAN+U was 0.9 to 1.4 eV too narrow (against the measured gaps in McCleskey et al., J. Appl. Phys. 113, 013515, 2013).", "With spin–orbit coupling a gap in r²SCAN+U is usually too narrow, so it needn't be nearer the real one than the gap without.", "r²SCAN+U can choose the wrong magnetic order, or give one to a crystal that really has none."], "caution": "Some of these results are doubtful; see the notes after them.", "structure": {"cell": {"a": 7.427, "c": 11.055}, "sites": [["Rb", "4d", 0, 0.5, 0.25], ["Ag", "2a", 0, 0, 0], ["Pu", "2b", 0, 0, 0.5], ["Cl", "4e", 0, 0, 0.2521], ["Cl", "8h", 0.186, 0.3147, 0]], "relaxed_in": "r²SCAN+U (U = 1 eV on Pu)", "before_relaxation": {"source": "a calculated one from the Open Quantum Materials Database", "space_group": "I4/m", "cell": {"a": 7.442, "c": 11.016}, "sites": [["Rb", "4d", 0, 0.5, 0.25], ["Ag", "2a", 0, 0, 0], ["Pu", "2b", 0, 0, 0.5], ["Cl", "4e", 0, 0, 0.2542], ["Cl", "8h", 0.1888, 0.3135, 0]]}}, "values": {"formation_energy_eV_per_atom": -2.026, "energy_above_hull_meV_per_atom": 28, "band_gap_eV": 2.03, "gap_is_direct": true, "least_direct_gap_eV": 2.03, "density_g_per_cm3": 4.01, "volume_Å3_per_atom": 30.49, "magnetic_order": "ferromagnetic", "kind_of_order_is_decided_in_this_method": false, "net_moment_μB_per_formula_unit": 5.0, "band_gap_with_spin_orbit_eV": 1.89, "dimensions_of_bonding": 3, "is_polar": false, "nearest_neighbours_Å": {"Ag–Cl": 2.71, "Pu–Cl": 2.71, "Rb–Cl": 3.38}, "neighbours": {"Rb": "8 Cl (4 at 3.38 and 4 at 3.71 Å) [4 more Cl at 4.31 Å]", "Ag": "6 Cl (4 at 2.71 and 2 at 2.79 Å) [AgCl₆ octahedron]", "Pu": "6 Cl (4 at 2.71 and 2 at 2.74 Å) [PuCl₆ octahedron]", "Cl1": "1 Pu at 2.74 Å, 1 Ag at 2.79 Å and 4 Rb at 3.71 Å", "Cl2": "1 Pu at 2.71 Å, 1 Ag at 2.71 Å and 2 Rb at 3.38 Å"}, "lowest_mixture_of_other_formulas": [{"formula": "Rb2PuCl5", "space_group": "Pnma", "share_of_atoms": 0.8, "formation_energy_eV_per_atom": -2.41, "structure_is_from": "the Materials Project"}, {"formula": "AgCl", "space_group": "Fm-3m", "share_of_atoms": 0.2, "formation_energy_eV_per_atom": -0.63, "structure_is_from": "the Materials Project"}], "energy_above_that_mixture_meV_per_atom": 28}, "notes_on_the_results": {"notes": ["Through its 6 Cl, Ag shares corners with 6 Pu. Through its 6 Cl, Pu shares corners with 6 Ag. That count leaves out Rb.", "The magnetic order is undecided, since the lowest states are too close to rank with confidence. The spins lie 7.4 Å or more apart and hardly couple, so they would be paramagnetic at all but the lowest temperatures.", "Occupations of the f shells' natural orbitals, out of 1 for each spin, with U = 1 eV on Pu: Pu, majority 1.00, 0.99 × 4, 0.07 × 2 and minority 0.04 × 3, 0.02 × 3, 0.00. These 5f orbitals are found without spin–orbit coupling, which would mix them, so the real states are combinations of them.", "The electrons with a U may settle in several states, and this is the lowest that a search found in this cell.", "The band gap is direct, at a point near k = (0.05, 0.5, 0). Both edges of the gap belong to the majority spin. The valence bands are as high at the zone-boundary point k = (0.5, 0.5, 0), to within 0.01 eV. Here k is in the reciprocal axes of the conventional cell."]}, "run_times": {"relaxation_and_ground_state": ["The learned potential PET-OMat, first guess at the structure, which DFT may not use (10 atoms): 8 s on 4 vCPUs (Intel Xeon).", "r²SCAN+U single point, 11 runs (spin-polarised): from 19 s (10 atoms, 16 k-points, light settings) to 1.8 min (10 atoms, 128 k-points) on 4 vCPUs (Intel Xeon), summing to 8.5 min.", "r²SCAN+U single point, 2 runs (20 atoms, spin-polarised): 24 s (16 k-points, light settings) and 33 s (64 k-points) on 16 vCPUs.", "r²SCAN+U search for the lowest filling of the orbitals, 2 runs (10 atoms, 2×2×2 k-mesh, spin-polarised, light settings): 21 to 32 s each on 4 vCPUs (Intel Xeon).", "r²SCAN+U relaxation (10 atoms, 3×3×3 k-mesh, spin-polarised, 7 steps): 2.4 min on 4 vCPUs (Intel Xeon).", "r²SCAN+U single point with band energies, 2 runs (10 atoms, 128 k-points, spin-polarised): 35 s (bands at 34 k-points) and 41 s (bands at 54 k-points) on 16 vCPUs (Intel Xeon).", "r²SCAN+U single point with band energies (10 atoms, 3×3×3 k-mesh, bands at 18 k-points, spin-polarised): 80 s on 4 vCPUs (Intel Xeon).", "r²SCAN+U+SOC single point with band energies, 2 runs (10 atoms, 3×3×3 k-mesh): 72 s (bands at 18 k-points) and 3.9 min (with a search for the band edges over many further k-points) on 16 vCPUs (Intel Xeon).", "Together these used 2.8 vCPU-hours."]}}